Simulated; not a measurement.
{"formula": "Sc8IrIn2", "space_group": "Immm", "property": "orbital make-up of the electronic states", "method": {"name": "r²SCAN, with Löwdin's projections of the states", "program": "our DFT code", "known_error": "In our tests on 61 crystals, our DFT code and VASP agreed within 0.05 eV on a centre and 1 point on a share nine times in ten, but another choice of orbitals often changes a share by 10 to 60% of itself, and typically moves a centre by 0.1 eV, or by 0.3 for an early metal's d and 0.7 for a metal's p."}, "notes": ["Our DFT code projects the states on free atoms' orbitals, made orthogonal by Löwdin's method, and our own script averages over energy, so counts and shares are approximate.", "A shell's centre is the mean energy of the middle 80% of its filled states, over all its element's atoms, and its marks are the means around their 10% and 90% points. Its count includes its share of the bonds, so a formally empty shell has one too.", "Energies are from the Fermi level, and states are counted down to −12 eV, or −17 for Sc 3d, In 5s and In 5p. A shell may have gaps between its marks, so its centre is a mean and needn't be a level. Weight in a distant band can pull a mark far out, and the centre too.", "Densities of states are of both spins, and are converged to about 5%, except beside narrow peaks and in dips. Those at the Fermi level are averaged over about 0.1 eV, so beside a steep edge they take in its tail.", "The rest of the states lies in shells that aren't named, such as most elements' outer s, or in no orbital, as between the atoms. Most metals' empty p shells aren't projected on, so their neighbours' counts and shares take in part of that weight.", "The d shell of Sc is wide enough to take in part of the neighbours' states, so its weight in the filled states and at the Fermi level can be too high.", "These states are calculated without spin–orbit coupling, which would split In 5p and Ir 5d.", "The remaining notes are on the crystal's structure and ground state.", "r²SCAN can give a metal moments that are too large, or that the real one lacks, and can choose the wrong order."], "values": {"filled_shells": {"Sc 3d": {"electrons_per_atom": 1.8, "centre_eV": -1.51, "lower_mark_eV": -3.9, "upper_mark_eV": -0.3}, "Ir 5d": {"electrons_per_atom": 8.0, "centre_eV": -3.37, "lower_mark_eV": -3.7, "upper_mark_eV": -2.6}, "In 5s": {"electrons_per_atom": 1.2, "centre_eV": -6.08, "lower_mark_eV": -7.0, "upper_mark_eV": -3.9}, "In 5p": {"electrons_per_atom": 3.0, "centre_eV": -2.05, "lower_mark_eV": -3.7, "upper_mark_eV": -0.9}}, "states_at_the_fermi_level_per_eV_per_atom": 0.67, "mean_states_per_eV_per_atom_in_ranges_from_the_fermi_level": {"−1.5 to 0 eV": 0.78, "−0.3 to 0 eV": 0.54, "0 to 0.3 eV": 0.9, "0 to 1.5 eV": 1.19}, "shares_at_the_fermi_level_percent": {"Sc 3d": 83, "In 5p": 4, "Ir 5d": 2, "the rest": 11}, "states_at_the_fermi_level_per_eV_per_atom_of_its_element": {"Sc 3d": 0.77, "Ir 5d": 0.11, "In 5s": 0.009, "In 5p": 0.15}}, "structure": {"cell": {"a": 5.048, "b": 6.605, "c": 14.847}, "sites": [["Sc", "4g", 0, 0.2456, 0], ["Sc", "4i", 0, 0, 0.1866], ["Sc", "8l", 0, 0.2379, 0.3706], ["Ir", "2b", 0, 0.5, 0.5], ["In", "4j", 0.5, 0, 0.3143]], "relaxed_in": "r²SCAN", "starting_structure": "a calculated one from the Alexandria database"}, "ground_state": {"method": "r²SCAN", "program": "our DFT code", "energy_above_hull_meV_per_atom": 60, "magnetic_order": "ferromagnetic"}, "notes_on_the_results": {"notes": ["Within 1.5 eV of the Fermi level the density of states, per eV and atom and averaged over about 0.1 eV, is highest (1.45) at +0.95 eV. Within 1.5 eV of the Fermi level it is lowest (0.53) at −0.20 eV."]}, "run_times": {"this_property": ["Our DFT code, r²SCAN single point with density of states (11 atoms, 8×8×8 k-mesh, 14×14×14 k-mesh for the density of states, spin-polarised): 2.2 min on 16 vCPUs (AMD EPYC)."]}}